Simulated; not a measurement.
{"formula": "PdRhO4", "space_group": "P2_1/c", "property": "band gap", "method": {"name": "HSE06, without phonons or spin–orbit coupling", "program": "dft", "known_error": "In our one test on a magnet of a 4d or 5d metal HSE06's gap was about 2 eV wider than the measured one, and in 44 magnetic insulators of 3d metals it missed by 0.7 eV on average."}, "notes": ["The least direct gap is taken within one spin.", "HSE06's band edges were sought on its k-mesh, at points where the ground state's bands lie at or near their edges, and where its own levels pointed to a narrower gap. So a place that symmetry doesn't fix is usually taken from those bands, and is only rough.", "An atomic sphere holds only a third to three quarters of a 4d or 5d ion's spin.", "Coordinates of k are in the reciprocal axes of the conventional cell.", "The remaining notes are on the crystal's structure and ground state.", "Without a U, r²SCAN can turn an insulating oxide or halide with moments into a metal.", "r²SCAN can give a metal moments that are too large, or that the real one lacks, and can choose the wrong order."], "caution": "Some of these results are doubtful; see the notes after them.", "structure": {"cell": {"a": 5.546, "b": 4.389, "c": 5.552, "beta": 112.6}, "sites": [["Pd", "2a", 0, 0, 0], ["Rh", "2d", 0.5, 0, 0.5], ["O", "4e", 0.1777, 0.2387, 0.3253], ["O", "4e", 0.3342, 0.7293, 0.6677]], "relaxed_in": "r²SCAN", "starting_structure": "a calculated one from the Alexandria database"}, "values": {"band_gap_eV": 0.63, "gap_type": "indirect", "valence_top_at": "zone-boundary point k = (0.5, 0, −0.5)", "conduction_bottom_at": "Γ", "least_direct_gap_eV": 0.74, "least_direct_gap_at": "near k = (0.49, 0, −0.4)", "sizes_of_the_largest_moments_within_atomic_spheres_μB": {"Rh": 0.5, "O": 0.15}}, "ground_state": {"method": "r²SCAN", "program": "dft", "energy_above_hull_meV_per_atom": 11, "band_gap_eV": 0.0, "magnetic_order": "ferromagnetic", "kind_of_order_is_decided_in_this_method": false}, "notes_on_the_results": {"notes": ["Both edges belong to the minority spin.", "HSE06 can hold up moments and open a false gap in a compound of a 4d or 5d metal that is really a metal, as many ruthenates and molybdates are.", "The structure was relaxed as a metal's, since r²SCAN leaves it no gap.", "The remaining notes are on the crystal's structure and ground state.", "The magnetic order is undecided, since the lowest states are too close to rank with confidence.", "The ground state leaves out spin–orbit coupling, which is strong on Rh, and can change or remove the moments, and with them the order and any gap."]}, "run_times": {"this_property": ["HSE06 single point with band energies, 4 runs (12 atoms, 126 k-points, spin-polarised): from 58 s (bands at 10 k-points) to 73 s (bands at 11 k-points) on 16 vCPUs (AMD EPYC), summing to 4.3 min.", "PBEsol+U single point, 6 runs (12 atoms, 24 k-points, spin-polarised): 8 to 11 s each on 4 vCPUs (AMD EPYC), summing to 59 s.", "PBEsol+U search for the lowest filling of the orbitals (12 atoms, 24 k-points, spin-polarised, light settings): 14 s on 4 vCPUs (AMD EPYC).", "Together these used 74 vCPU-minutes."]}}